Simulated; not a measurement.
{"step": "CH2CCH2* → CH2CCH* + H*", "face": "Ir(211)", "about": "Part of a network of reactions for the thermal atomic layer deposition of Ir on itself. The slab was cut from the crystal at rev-vdW-DF2's lattice (a = 3.859 Å), and is 8.5 Å thick, with its lowest 50% of atoms held. It has (111) terraces three atoms wide, between (100) steps. In rev-vdW-DF2's tests of this slab with Cl, CO and an adatom, a finer k-mesh than the energies' moved an energy of adsorption by up to 0.008 eV (0.4%), a wider cell (where the site was the same) by 0.009 eV (0.5%), and more held layers by 0.02 eV (1.2%), where the percentages are of those energies' mean size.", "method": "Plane-wave PAW DFT in our DFT code. rev-vdW-DF2 made the structures and vibrations, from starts that learned potentials proposed, and r²SCAN+rVV10, optB88-vdW and RPBE are single points on those structures. optB88-vdW is close kin to rev-vdW-DF2, so their agreement shows little, and RPBE has no dispersion, so it binds large fragments too weakly. A star marks what is adsorbed. Each fragment is alone in its cell on a clean face, where a film that grows is crowded and rough. Energies are electronic, with no zero-point energy unless they say so. The slab is Ir72, with its lowest 36 atoms held, in a cell of 1.09 nm² by 25 Å, with a dipole correction. Its k-mesh is 2×2 shifted for structures and 3×3 shifted for energies, which are extrapolated from a Gaussian smearing of 0.2 eV. Each energy had a search for lower electronic states. rev-vdW-DF2's also tested for a magnet, and the other methods have spin only where it found one. Wavenumbers are with the slab held still, so by the reduced mass the stretch of a bond to one of its atoms is too low, by up to about half where that atom is much the lighter. Reactants and products are each at their lowest found, and apart, from runs that aren't among those timed here. Free molecules and solids were relaxed in rev-vdW-DF2 too, in cells and meshes of their own, and each method has one cutoff for them and the slab. Atoms count as bonded within 1.22 times the sum of their covalent radii plus 0.1 Å, and hollows of different stacking aren't told apart.", "search": "The learned potential PET-MAD began 18 scans and 40 guesses with the bonds half made, and refined the lowest, which it also tried at 24 other places. Another learned potential climbed from 32 copies of the lowest tops. DFT tried 2 of the lowest paths, and a lower one may exist. Moves between sites and conformers are taken to be faster than the step. One calculator jumped between all these structures, which is the likely cause of any warning on its trajectory's energy.", "known_errors": ["Against 15 barriers of small molecules on Ru, Rh, Ir and NiAl, derived from measurements (three are those of functionals that match molecular beams, one of them RPBE), the mean absolute error was 0.41 eV (46% of the mean size) in rev-vdW-DF2, 0.50 (55%) in r²SCAN+rVV10, 0.35 (39%) in optB88-vdW and 0.16 (18%) in RPBE. On average rev-vdW-DF2 put the 7 from the gas 0.56 eV (77%) too low, the 5 splittings on the surface 0.29 eV (31%) too low and the 3 recombinations 0.28 eV (22%) too high. In rev-vdW-DF2, 29 differences between them of over 0.2 eV (0.87 on average) were 58% off, and 86% had the right sign. So rev-vdW-DF2 missed our pass mark (0.2 eV and 25%, with differences under 50% off and 85% right in sign). RPBE met it. Trends between faces are barely tested. No measured case had a halogen, a precursor or a large ligand, or was on Mo or a silicide.", "A random 162 steps were searched again on PET-MAD alone, about three times as hard and from another seed. In rev-vdW-DF2 its top was over 0.1 eV lower (about 14% of a typical barrier) in 24, and that much higher in 11. Only 10 of the lower ones were converged saddles that lead to the products, and those were at most 0.5 eV lower.", "As a test of the program alone, VASP made r²SCAN+rVV10 single points on the same structures for 1099 steps of smaller fragments without spin. Its barriers differed from our DFT code's by a mean 0.004 eV (0.6% of their mean size), and by at most 0.03."], "outcome": "The top is a saddle that was converged on DFT's forces, with a negative curvature along its mode. DFT relaxations from its two sides gave the structures before and after it. Those could stop at 0.05 eV/Å, so either may be a shelf and no true minimum.", "top_above_the_reactants_eV": {"rev-vdW-DF2": 0.55, "r²SCAN+rVV10": 0.41, "optB88-vdW": 0.7, "RPBE": 0.85, "range": "0.44 eV, 70% of their mean size (0.29 eV without RPBE)"}, "top_above_the_free_molecule_eV": {"rev-vdW-DF2": -2.46, "r²SCAN+rVV10": -2.94, "optB88-vdW": -2.19, "RPBE": -1.24, "range": "1.70 eV, 77% of their mean size (0.75 eV without RPBE)", "signs": "agree"}, "reaction_energy_eV": {"rev-vdW-DF2": -0.48, "r²SCAN+rVV10": -0.69, "optB88-vdW": -0.32, "RPBE": -0.19, "range": "0.50 eV, 119% of their mean size (0.37 eV without RPBE)", "signs": "agree"}, "rates": {"about": "By transition-state theory, at kT/h over the highest in free energy of the top and the two sides, with no tunnelling, diffusion or count of equivalent paths. Where two fragments meet, a constant is per site, and is to be multiplied by both coverages. The adsorbate's atoms vibrate harmonically on a rigid slab, with imaginary modes and those under 50 cm⁻¹ raised to that, which understates the entropy of what is loosely bound.", "°C": [200, 300, 400], "forward": {"rev-vdW-DF2_zero_point_change_to_the_top_eV": -0.12, "rev-vdW-DF2_prefactor_over_the_top_at_300_°C_per_s": "4.3e+12", "log10_rate_constant_per_s": {"rev-vdW-DF2": [8.1, 8.9, 9.5], "r²SCAN+rVV10": [9.5, 10.1, 10.5], "optB88-vdW": [6.4, 7.5, 8.3], "RPBE": [4.9, 6.3, 7.3], "range": [4.6, 3.8, 3.2], "range_without_RPBE": [3.1, 2.6, 2.2]}}, "backward": {"rev-vdW-DF2_zero_point_change_to_the_top_eV": 0.0, "rev-vdW-DF2_prefactor_over_the_top_at_300_°C_per_s": "7.6e+12", "log10_rate_constant_per_s": {"rev-vdW-DF2": [1.9, 3.8, 5.2], "r²SCAN+rVV10": [1.1, 3.1, 4.6], "optB88-vdW": [1.9, 3.8, 5.2], "RPBE": [1.8, 3.8, 5.1], "range": [0.8, 0.7, 0.6], "range_without_RPBE": [0.8, 0.7, 0.6]}}, "from_the_gas": {"about": "Of an ideal gas that is trapped at every collision, and then either leaves or takes this step, on 15 sites a nm².", "collisions_per_site_and_s_at_10_Pa": [13000.0, 12000.0, 11000.0], "log10_chance_per_collision": {"rev-vdW-DF2": [0.0, 0.0, 0.0], "r²SCAN+rVV10": [0.0, 0.0, 0.0], "optB88-vdW": [0.0, 0.0, 0.0], "RPBE": [0.0, 0.0, 0.0], "range": [0.0, 0.0, 0.0], "range_without_RPBE": [0.0, 0.0, 0.0]}}}, "in_rev-vdW-DF2": {"apart": {"CH2CCH2*": "C to 1 Ir (×2); C to 2 Ir", "CH2CCH*": "C to 2 Ir (×2); C to 1 Ir", "H*": "H to 2 Ir"}, "along_the_path": {"before": {"eV_against_the_top_on_the_structures_mesh": 0.0, "parting_C1–H3_Å": 1.28, "bonded": "C to 2 Ir (×2); H to 1 Ir; C to 1 Ir"}, "top": {"eV_against_the_top_on_the_structures_mesh": 0.0, "parting_C1–H3_Å": 1.33, "bonded": "C to 2 Ir (×2); H to 1 Ir; C to 1 Ir"}, "after": {"eV_against_the_top_on_the_structures_mesh": -0.95, "parting_C1–H3_Å": 2.63, "bonded": "C to 2 Ir (×2); H to 2 Ir; C to 1 Ir"}}, "at_the_top": {"bonds_to_the_slab_Å": {"C1–Ir(s)": [2.1, 2.24], "H3–Ir(s)": [1.73], "C4–Ir(s)": [2.05, 2.15], "C5–Ir(s)": [2.18]}, "own_bonds_Å": {"C1–H2": 1.1, "C1–H3": 1.33, "C1–C4": 1.48, "C4–C5": 1.43, "C5–H6": 1.09, "C5–H7": 1.1}, "bader_charge_e": -0.3, "bader_charges_e": {"C1": -0.2, "H2": 0.08, "H3": 0.01, "C4": -0.19, "C5": -0.1, "H6": 0.07, "H7": 0.05}, "work_function_eV": {"clean": 5.53, "with_it": 5.03}, "d_band_centre_of_the_bonded_atoms_when_clean_eV": -2.06, "largest_move_of_a_slab_atom_Å": 0.14, "wavenumbers_cm-1": "158i 204 264 356 404 434 497 636 709 725 900 909 1023 1076 1193 1286 1412 1754 2936 2997 3086", "structure_Å": "C1 0.00 0.00 0.71; H2 0.14 0.83 1.42; H3 -1.05 -0.42 1.41; C4 1.08 -1.01 0.66; C5 1.46 -1.92 1.69; H6 2.50 -2.24 1.76; H7 0.90 -1.92 2.63; Ir(s) -0.23 0.66 -1.27; Ir(s) -1.78 -1.20 0.06; Ir(s) 1.89 -1.07 -1.22; Ir(s) 0.42 -2.96 0.08"}}, "notes": ["No barrier was sought between the gas and its adsorbed state."], "run_times": ["a search for a fragment's poses with the learned potential PET-MAD (79 atoms): 444 s on 16 vCPUs (Intel Xeon).", "a search for a step's saddles with the learned potential PET-MAD (79 atoms): 650 s on 16 vCPUs (AMD EPYC).", "rev-vdW-DF2 search for a saddle and its ends in our DFT code, with the learned potential PET-MAD choosing the steps (79 atoms): 1,160 s on 16 vCPUs (AMD EPYC).", "rev-vdW-DF2 relaxation of a slab in our DFT code (72 atoms): 37 s on 16 vCPUs (AMD EPYC).", "rev-vdW-DF2 single point on a slab in our DFT code, with a search for lower electronic states, 3 runs (72 to 79 atoms): 23 to 973 s each on 16 vCPUs (AMD EPYC, Intel Xeon).", "r²SCAN+rVV10 single point on a slab in our DFT code, with a search for lower electronic states, 2 runs (72 to 79 atoms): 120 to 275 s each on 16 vCPUs (AMD EPYC).", "optB88-vdW single point on a slab in our DFT code, with a search for lower electronic states, 2 runs (72 to 79 atoms): 48 to 180 s each on 16 vCPUs (AMD EPYC, Intel Xeon).", "RPBE single point on a slab in our DFT code, with a search for lower electronic states, 2 runs (72 to 79 atoms): 37 to 123 s each on 16 vCPUs (AMD EPYC, Intel Xeon).", "searches for saddles and their ends with a learned potential, and not DFT (79 atoms): 15 s on one shared H100.", "rev-vdW-DF2 force constants of an adsorbate by finite differences in our DFT code, 2 runs (79 atoms): 336 to 1,406 s each on 16 vCPUs (AMD EPYC, Intel Xeon)."]}